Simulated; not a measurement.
{"material": "amorphous La₇₁Ti₁₅Y₁₄ oxide", "nominal_atomic_percent": {"La": 27.57, "O": 61.17, "Ti": 5.83, "Y": 5.44}, "how_its_cells_were_made": "The learned potential PET-MAD-S 1.6 cooled 6 melts of about 99 atoms (starting temperature 3500 to 4200 K) at 77 to 93 K/ps, with its pressure corrected to DFT's, to 45% of their starting temperature, and then to 300 K in a few ps. VASP, in r²SCAN+rVV10 without spin, then relaxed each glass's atoms and volume at 0 K. Springs kept the hot anions from pairing. So fast a quench leaves more disorder than a real glass has, and the composition may really crystallise or unmix.", "cells": 6, "density": {"method": "The volume that VASP's r²SCAN+rVV10 gave after the learned potential's quench.", "known_error": "It was 4% from the measured density (root mean square) in 45 oxide glasses and dense films.", "g_per_cm3": 5.79}, "thermal_conductivity": {"method": "Calculated by the harmonic theory of Allen and Feldman, in r²SCAN+rVV10 without spin, by our plane-wave PAW DFT code. That relaxed each cell's atoms again at its volume, to 0.003 eV/Å, and found its force constants by perturbation theory, at 500 eV and Γ. They were interpolated to 4×4×4 wavevectors, with the long-ranged forces of the Born charges. A mode's diffusivity sums its couplings to the others by the heat flux, and we gave that sum's delta function a Gaussian's standard deviation of 0.82 to 0.9 meV, which is four spacings of the lower half of the modes. The modes have Bose–Einstein statistics, and the structure is frozen at every temperature. Anharmonicity, the long free paths of sound waves, any electrons' heat and a film's interfaces are left out.", "known_error": "It usually reads low, and it failed its check on films. For about 55 bulk oxide glasses at room temperature, it gave a median 0.8 of the measured value, and 0.65 to 1.1 for eight in ten. About a quarter of those were measured as diffusivities, which we multiplied by our own heat capacities. For 19 oxide and nitride films the median was 0.8 too, but that range was 0.5 to 1.6, and it predicted the changes between one laboratory's films no better than assuming none. In–Zn and In–Ga–Zn oxides read 0.45 to 0.75, and no oxide of Hf or Zr could be checked. Other temperatures are nearly unchecked, and the cold values can be much lower still, as Si₃N₄'s was at 100 K.", "numerical_tests": "In tests on three to fourteen oxide cells each, other k-points, a higher cutoff or HSE06 moved the value at 300 K by under 2%. Twice the atoms moved Al₂O₃'s by 2%, and SiO₂'s by −1 ± 8%. VASP's force constants, with our own sum, agreed within 3% in two cells.", "cautions": ["Some of these results are doubtful; see the notes after them."], "at_300_k_w_per_m_k": 0.761, "its_standard_error_over_the_cells": 0.009, "by_cell_at_300_k_w_per_m_k": {"1": 0.749, "2": 0.738, "3": 0.766, "4": 0.759, "5": 0.799, "6": 0.754}, "thermal_diffusivity_at_300_k_mm2_per_s": 0.353, "by_temperature_w_per_m_k": {"100 K": 0.434, "150 K": 0.572, "200 K": 0.662, "250 K": 0.721, "300 K": 0.761, "400 K": 0.807, "500 K": 0.832, "600 K": 0.846}, "notes_on_the_results": {"cautions": ["In cell 3, the Bragg reflections are near or over our limit for a glass, so there may be some crystalline order.", "In cell 6, some interpolated modes away from Γ are imaginary, and are left out."]}}, "minimum_thermal_conductivity": {"method": "Cahill and Pohl's formula, for comparison, with the speeds of sound from Voigt's averages of VASP's r²SCAN+rVV10 elastic constants. For those a learned potential proposed how the ions follow a strain.", "known_error": "For about 75 oxides and nitrides, the value at 300 K was a median 1.0 times the measured one, and 0.7 to 1.6 for eight in ten. Such cells' Young's moduli average about a fifth under the measured ones, so the speeds are probably a tenth low.", "longitudinal_and_transverse_speeds_km_per_s": [4.71, 2.39], "at_300_k_w_per_m_k": 0.77, "at_high_temperature_w_per_m_k": 0.83}, "thermodynamics": {"method": "Our harmonic sums over the same r²SCAN+rVV10 modes of our DFT code, at constant volume.", "known_error": "They weren't checked against measurements. They leave out anharmonicity, expansion, the glass transition and the configurational entropy.", "heat_capacity_j_per_g_k": {"100 K": 0.183, "150 K": 0.26, "200 K": 0.313, "250 K": 0.348, "300 K": 0.372, "400 K": 0.401, "500 K": 0.416, "600 K": 0.425}, "vibrational_entropy_at_300_k_j_per_k_and_mole_of_atoms": 24.7, "zero_point_energy_mev_per_atom": 53.7}, "vibrations": {"method": "Our sums over the same harmonic r²SCAN+rVV10 modes and Allen–Feldman diffusivities of our DFT code, with the cells pooled. A participation ratio is 1 where all atoms share a mode's energy equally.", "known_error": "They weren't checked against measurements. In four cells of various glasses, VASP's wavenumbers agreed within about 5 cm⁻¹ (root mean square). So small a cell describes the lowest band poorly, and overstates a localised mode's participation ratio.", "columns": ["per cent of the modes", "their mean diffusivity in mm²/s", "per cent of the conductivity at 300 K", "their mean participation ratio at Γ", "per cent of the infrared intensity at Γ, by the Born charges of every cell"], "by_wavenumber_per_cm": {"0 to 50": [3.0, 0.744, 7.6, 0.19, 0.3], "50 to 100": [10.7, 0.501, 18.2, 0.26, 1.6], "100 to 150": [12.4, 0.423, 17.3, 0.31, 3.9], "150 to 200": [11.1, 0.334, 11.9, 0.4, 10.2], "200 to 250": [10.4, 0.273, 8.8, 0.42, 14.4], "250 to 300": [10.1, 0.282, 8.5, 0.38, 18.4], "300 to 350": [9.6, 0.299, 8.0, 0.35, 16.4], "350 to 400": [8.5, 0.28, 6.3, 0.34, 9.5], "400 to 450": [5.8, 0.25, 3.6, 0.3, 5.1], "450 to 500": [4.6, 0.326, 3.4, 0.3, 4.1], "500 to 550": [4.5, 0.344, 3.2, 0.28, 3.1], "550 to 600": [3.0, 0.281, 1.6, 0.21, 2.8], "600 to 650": [1.6, 0.27, 0.8, 0.13, 3.2], "650 to 700": [1.4, 0.201, 0.4, 0.1, 2.5], "700 to 750": [1.6, 0.157, 0.3, 0.07, 2.9], "750 to 800": [1.2, 0.09, 0.1, 0.04, 1.3], "800 to 850": [0.2, 0.027, 0.0, 0.02, 0.4]}}, "dielectric_response": {"method": "Perturbation theory in r²SCAN+rVV10 by our DFT code, on a shifted 2×2×2 mesh, with the ions' part from the harmonic modes at Γ. One soft mode can dominate that part in a cell, so these are medians over every cell.", "known_error": "These weren't themselves checked against measurements. In 356 oxide cells both constants were a median 2% above those of a method in VASP, whose static constant erred by about 25% against measured oxides. That one was 1.6 to 1.8 times too high for five of nine films with much La or Zr, and only 0.4 to 0.6 of the four highest measured constants, those of Nb₂O₅, SrTa₂O₆, LaLuO₃ and a bismuth borate.", "electronic_dielectric_constant": 4.28, "static_dielectric_constant": 24.9, "mean_born_charges_e": {"La": 4.1, "O": -2.58, "Ti": 4.19, "Y": 3.77}}, "run_times": ["r²SCAN+rVV10 relaxation, perturbation theory with a field and Allen–Feldman sums in our DFT code, 6 runs (98 to 103 atoms): 638 to 862 s each on 16 vCPUs (AMD EPYC)."]}